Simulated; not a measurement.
{"formula": "NaAg7Cl12", "space_group": "Im-3", "property": "magnetic ground state among collinear orders", "method": {"name": "r²SCAN", "program": "dft", "known_error": "On oxides and halides that come out as metals without a U in our tests, it told rightly whether a magnet has a net moment or is an antiferromagnet in 25 of 44, and gave moments to 32 of 38 that have no magnetic order. Its competing phases and elements may have used any of our builds. Put on one zero, their energies agreed within 0.13 meV per atom in nine of ten, but about one magnetic run in fifty ended in another state."}, "notes": ["The moments are spins alone, and a site's is that within a sphere whose radius is about 0.4 of its atom's shortest bond.", "A label such as Ag1 counts that element's sites, in the structure's order.", "Without a U, r²SCAN can turn an insulating oxide or halide with moments into a metal.", "r²SCAN can give a metal moments that are too large, or that the real one lacks, and can choose the wrong order."], "caution": "Some of these results are doubtful; see the notes after them.", "values": {"magnetic_order": "ferromagnetic", "kind_of_order_is_decided_in_this_method": true, "net_moment_μB_per_formula_unit": 2.74, "magnetisation_T": 0.068, "site_moments_μB": {"Ag1": [0.31, 0.28, 0.14], "Ag2": 0.11, "Cl": [0.14, 0.08]}, "spin_polarisation_at_fermi_level_percent": -18, "list_of_orders": [{"order": "parallel spins", "energy_meV_per_magnetic_atom": 0}, {"order": "spins opposed in 2/3 of the Ag1–Ag1 pairs at 4.90 Å", "energy_meV_per_magnetic_atom": 15.3}, {"order": "spins opposed in all of the Ag1–Ag1 pairs at 4.90 Å", "energy_meV_per_magnetic_atom": 17.1}, {"order": "no moments", "energy_meV_per_magnetic_atom": 64}]}, "structure": {"cell": {"a": 9.793}, "sites": [["Na", "2a", 0, 0, 0], ["Ag", "6b", 0, 0.5, 0.5], ["Ag", "8c", 0.25, 0.25, 0.25], ["Cl", "24g", 0, 0.1752, 0.3112]], "relaxed_in": "r²SCAN", "starting_structure": "a calculated one from the Alexandria database"}, "ground_state": {"method": "r²SCAN", "program": "dft", "energy_above_hull_meV_per_atom": 30}, "notes_on_the_results": {"notes": ["By their coarse meshes of k-points, the list's energies can be several meV off.", "The polarisation is averaged over about 0.1 eV, and is negative since it favours the minority spin.", "This is the lowest state found from 13 collinear starts. The list's distances and energies, per magnetic atom, are from rougher runs with fewer k-points, on the structure relaxed from parallel spins. The atoms that count as magnetic here are 2/7 of the Ag.", "In its magnetic order, a distortion strains the crystal by up to 2.5% and shifts atoms by up to 0.08 Å, which is averaged out in the structure that is given. Before that averaging, 1/3 of Ag1 has 4 Cl at 2.48 Å, 1/3 has 4 Cl at 2.49 Å and 1/3 has 4 Cl at 2.59 Å.", "It isn't a half-metal: the majority spin has a gap of 2.73 eV, but the Fermi level lies 0.24 eV below it."]}}